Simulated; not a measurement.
{"formula": "TiRuAl2", "space_group": "F-43m", "property": "Raman spectrum", "method": {"name": "harmonic modes at Γ, from force constants, Born charges and Raman tensors by perturbation theory in r²SCAN, with Placzek's formula for a powder's areas at 532 nm and 300 K, off resonance", "program": "The DFT code, with our own scripts for the modes, their symmetries and their areas", "known_error": "In our tests on 40 insulators, half of 110 measured Raman lines were met within 1.4%, and nine in ten within 7%."}, "notes": ["Strongest means of largest area. Widths aren't calculated, and a narrow line may stand taller.", "Polar modes are given at their transverse frequencies, with only the Raman area that is scattered within about 15 cm⁻¹ of those. Their longitudinal and oblique waves scatter at other frequencies, and are left out of the lines, the total and the shares.", "Stability away from Γ wasn't calculated.", "The remaining notes are on the crystal's structure and ground state.", "In an intermetallic compound, boride, carbide or silicide of a transition metal, the gap in r²SCAN can be too wide as well as too narrow."], "caution": "Some of these results are doubtful; see the notes after them.", "values": {"lines_allowed_by_symmetry": 3, "strongest_line_cm-1": null, "strongest_line_percent_of_area": null, "strongest_line_efficiency_1e-9_per_cm_per_sr": null, "total_efficiency_1e-9_per_cm_per_sr": null, "lines": [{"frequency_cm-1": 192, "symmetry": "T2", "area_percent_of_strongest": null, "kinetic_energy_and_motion": "Ru 48%, Al 35%, Ti 17%"}, {"frequency_cm-1": 293, "symmetry": "T2", "area_percent_of_strongest": null, "kinetic_energy_and_motion": "Al 55%, Ti 45%"}, {"frequency_cm-1": 386, "symmetry": "T2", "area_percent_of_strongest": null, "kinetic_energy_and_motion": "Al 83%"}], "optical_modes_by_where_symmetry_allows_them": {"Raman and infrared": "3T2"}, "mean_electronic_permittivity": 26.6}, "structure": {"cell": {"a": 6.117}, "sites": [["Ti", "4a", 0, 0, 0], ["Ru", "4c", 0.25, 0.25, 0.25], ["Al", "4b", 0.5, 0.5, 0.5], ["Al", "4d", 0.75, 0.75, 0.75]], "relaxed_in": "r²SCAN", "starting_structure": "a calculated one from the Open Quantum Materials Database"}, "ground_state": {"method": "r²SCAN", "program": "dft", "energy_above_hull_meV_per_atom": 67, "magnetic_order": "none"}, "notes_on_the_results": {"notes": ["In r²SCAN the least direct gap is only 0.62 eV, under our limit of 0.7 eV, below which a response of third order depends strongly on the gap, and may not be converged. So the lines' areas are unsettled, and nothing that rests on them counts as a value.", "By the unsettled areas, the line of largest area, at 293 cm⁻¹ and of symmetry T2, has an efficiency of 13130 × 10⁻⁹ per cm and steradian, and 97% of the area of all the transverse lines. Together, they have 13481 × 10⁻⁹ per cm and steradian.", "For the three strongest lines by the unsettled areas, the sites with at least 15% of the kinetic energy are: Al1 (53%) and Ti (45%) in the T2 line at 293 cm⁻¹; Al2 (55%) and Al1 (27%) in the T2 line at 386 cm⁻¹; Ru (48%), Al2 (29%) and Ti (17%) in the T2 line at 192 cm⁻¹. An element's sites are numbered in the structure's order.", "With a least direct gap of only 0.62 eV in r²SCAN, the Raman strengths are rough, and in our test a gap of 1.2 eV gave ZnO the wrong strongest line. They grow fast as a gap narrows, so any error in the gap shows in them, and a laser of 2.33 eV that is near the real gap, or above it, gives other strengths, by resonance."]}, "run_times": {"this_property": ["r²SCAN DFPT Γ-point phonons, permittivity and Born charges with their ground state (4 atoms, 9×9×9 k-mesh, further k-points of its own for the field's response): 63 s on 4 vCPUs (Intel Xeon).", "r²SCAN DFPT Raman tensors and χ⁽²⁾ with their ground state (4 atoms, 6×6×6 k-mesh, 10×10×10 k-mesh for the density and further k-points of its own for the field's response): 3.9 min on 16 vCPUs (Intel Xeon).", "Together these used 67 vCPU-minutes."]}}